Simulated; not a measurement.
{"formula": "Ca2Pd3Ge", "space_group": "R-3m", "property": "surface energy and work function", "of": {"face": "(1 0 -1 1)", "terminations": ["Pd, with Ca at 0.58 Å beneath it as cut", "Ca, with Pd2Ge at 1.68 Å beneath it as cut"]}, "method": {"name": "r²SCAN on a slab", "program": "dft", "known_error": "In our r²SCAN tests, work functions were 0.2 eV too low on average and up to 0.7 (37 faces of 16 crystals), and five elements' mean surface energies within 21% of measurement; compounds' are untested."}, "notes": ["The surface stress is rough: in our test on one face of a metal, it went from 0.8 to 1.9 N/m with the mesh and the thickness.", "The cut breaks 28.2 Ca–Pd (3.00 to 3.22 Å), 12.1 Ca–Ca (3.16 to 3.38 Å), 8.1 Ca–Ge (3.28 Å), 8.1 Pd–Pd (2.81 Å) and 4.0 Pd–Ge (2.62 Å) bonds per nm², for the two new faces together.", "The slab's two sides differ, so its energy and stress are their means, and any pair of numbers is in the order of the terminations.", "The slab is bare and stoichiometric. A learned potential (PET-OMat) chose its cut and starting positions, from which r²SCAN relaxed it, with its middle held. A reconstruction may have been missed, and no other thickness was tried."], "structure": {"cell": {"a": 5.614, "c": 12.318}, "sites": [["Ca", "6c", 0, 0, 0.3716], ["Pd", "9d", 0.5, 0, 0.5], ["Ge", "3a", 0, 0, 0]], "relaxed_in": "r²SCAN", "starting_structure": "a calculated one from the Materials Project", "slab": {"atoms": 18, "thickness_A": 13.6, "surface_cell": {"a": 5.23, "b": 5.23, "gamma": 115.1}}}, "values": {"mean_surface_energy_J_per_m2": 1.12, "work_function_eV": [3.19, 1.91], "mean_tensile_surface_stress_averaged_over_directions_N_per_m": 2.1, "outer_atoms_move_out_from_slab_middle_A": [{"Pd": -0.17}, {"Ca": -0.12}]}, "ground_state": {"method": "r²SCAN", "program": "dft", "energy_above_hull_meV_per_atom": 0, "magnetic_order": "none"}, "notes_on_the_results": {"notes": ["Another cut of this face gives 1.09 J/m²."]}, "run_times": {"this_property": ["The learned potential PET-OMat, first guess at the structure, which DFT may not use (6 atoms): 4 s on 4 vCPUs (AMD EPYC).", "The learned potential PET-OMat, screening and relaxations of candidate slabs, 4 runs (at most 112 atoms): from 39 s (1 face) to 2.7 min (12 faces) on 16 vCPUs, summing to 4.8 min.", "r²SCAN relaxation in a fixed cell, 6 runs (cell with vacuum): from 33 s (24 atoms, 49 k-points, 5 steps) to 88 s (48 atoms, 28 k-points, 6 steps) on 16 vCPUs, summing to 6.1 min.", "r²SCAN single point, 6 runs: from 26 s (24 atoms, 100 k-points, cell with vacuum) to 79 s (48 atoms, 60 k-points, cell with vacuum) on 16 vCPUs (AMD EPYC), summing to 4.8 min.", "r²SCAN single point, 6 runs: from 28 s (6 atoms, 1,600 k-points) to 5.0 min (48 atoms, 55 k-points, cell with vacuum) on 4 vCPUs, summing to 12 min.", "Together these used 5.0 vCPU-hours.", "These runs were for 6 cuts of its faces together."]}}